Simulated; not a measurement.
{"material": "amorphous Co₅₈Nb₁₆Si₁₆B₁₀", "nominal_atomic_percent": {"B": 10.0, "Co": 58.0, "Nb": 16.0, "Si": 16.0}, "how_its_cells_were_made": "The learned potential PET-OMat-S 1.0 cooled 4 melts of about 100 atoms (starting temperature 3100 to 3300 K) at 85 to 90 K/ps, with its pressure corrected to DFT's, to 45% of their starting temperature, and then to 300 K in a few ps. VASP, in r²SCAN at one k-point, with collinear spin from a ferromagnetic start, then relaxed each glass's atoms and volume at 0 K. So fast a quench leaves more disorder than a real glass has, and the composition may really crystallise or unmix.", "cell": "Number 4 of 4. One cell's values scatter about the glass's.", "atoms_in_the_cell": {"B": 10, "Co": 58, "Nb": 16, "Si": 16}, "structure": {"method": "A learned potential's quench, relaxed in r²SCAN by VASP.", "cubic_cell_side_angstrom": 10.46, "positions_angstrom": {"B": [[8.64, 10.02, 9.84], [2.19, 0.8, 5.7], [8.69, 9.52, 6.65], [1.04, 7.74, 3.93], [8.71, 6.36, 2.75], [7.97, 3.53, 7.36], [10.27, 6.87, 0.16], [6.99, 3.1, 3.01], [9.11, 6.31, 5.85], [1.0, 9.17, 8.22]], "Co": [[8.51, 4.4, 3.05], [1.59, 1.67, 2.72], [7.26, 3.52, 0.97], [8.55, 8.03, 0.19], [2.52, 9.14, 9.69], [2.09, 3.77, 8.83], [2.97, 8.34, 3.32], [5.98, 7.64, 0.86], [0.18, 0.41, 9.05], [0.18, 5.03, 9.72], [8.75, 5.64, 0.84], [0.94, 2.28, 5.38], [7.62, 6.54, 4.31], [8.42, 1.49, 10.45], [8.55, 3.92, 9.28], [1.29, 3.31, 0.78], [7.49, 8.11, 2.49], [0.39, 5.43, 1.8], [5.24, 7.74, 6.95], [8.18, 0.43, 5.24], [2.36, 0.01, 7.59], [9.99, 7.64, 2.12], [7.85, 7.74, 6.56], [4.4, 3.67, 8.49], [5.12, 7.26, 3.19], [5.61, 6.13, 5.41], [2.67, 3.96, 2.51], [4.05, 5.82, 1.38], [6.11, 4.01, 4.52], [2.03, 4.65, 5.51], [9.18, 9.9, 1.8], [8.53, 1.78, 2.63], [7.09, 9.91, 0.8], [1.71, 7.59, 1.22], [5.17, 9.69, 2.84], [5.16, 3.5, 2.22], [0.26, 9.16, 0.22], [2.15, 6.09, 3.28], [1.8, 9.25, 5.25], [3.89, 1.5, 1.99], [2.74, 8.11, 7.46], [5.1, 2.15, 10.4], [2.45, 10.08, 1.38], [0.15, 1.05, 1.03], [5.49, 4.69, 10.38], [6.59, 9.96, 6.73], [0.81, 9.58, 2.9], [9.45, 8.88, 8.35], [10.22, 6.11, 4.21], [3.12, 2.29, 6.82], [6.07, 1.53, 3.97], [7.79, 4.97, 6.02], [6.55, 5.59, 2.19], [1.03, 7.33, 9.12], [4.52, 9.46, 8.3], [6.56, 0.55, 8.95], [0.05, 10.38, 6.47], [3.87, 8.16, 1.21]], "Nb": [[10.29, 4.23, 6.92], [3.2, 6.9, 5.44], [6.83, 8.53, 8.83], [3.59, 2.53, 4.41], [8.64, 1.34, 7.78], [8.49, 2.81, 5.11], [6.27, 5.33, 7.78], [0.44, 3.69, 3.57], [9.28, 8.64, 4.42], [4.79, 10.1, 0.18], [4.29, 10.15, 5.78], [0.41, 7.57, 6.48], [9.03, 6.34, 8.39], [2.36, 1.38, 10.0], [6.02, 2.27, 6.48], [4.11, 6.91, 9.3]], "Si": [[6.31, 1.43, 1.66], [4.45, 1.23, 8.31], [10.23, 0.82, 4.06], [6.31, 8.43, 4.84], [2.09, 5.57, 0.19], [7.06, 6.18, 10.04], [4.26, 4.37, 6.26], [1.03, 1.89, 7.54], [2.97, 0.1, 3.62], [6.67, 2.87, 9.0], [3.54, 3.63, 0.39], [4.3, 5.13, 3.64], [1.98, 5.78, 7.74], [7.36, 10.26, 3.23], [10.43, 2.71, 9.46], [9.52, 3.44, 1.14]]}}, "density": {"method": "The volume that VASP's r²SCAN gave after the learned potential's quench.", "known_error": "Against 31 measured amorphous metals it was 3% high on average, and its root-mean-square error in a change was 9%.", "g_per_cm3": 7.93}}